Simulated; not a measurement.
{"formula": "CsRb3Cl4", "space_group": "Pm-3m", "property": "band gap", "method": {"name": "HSE06, without phonons or spin–orbit coupling, but for the values that name the coupling", "program": "dft"}, "caution": "The crystal's structure or ground state is in some doubt; see the notes after the results.", "structure": {"cell": {"a": 6.662}, "sites": [["Cs", "1a", 0, 0, 0], ["Rb", "3c", 0, 0.5, 0.5], ["Cl", "1b", 0.5, 0.5, 0.5], ["Cl", "3d", 0.5, 0, 0]], "relaxed_in": "r²SCAN+rVV10", "starting_structure": "a calculated one from the Open Quantum Materials Database"}, "values": {"band_gap_eV": 6.09, "gap_type": "direct", "valence_top_at": "Γ", "conduction_bottom_at": "Γ", "least_direct_gap_eV": 6.09, "band_gap_with_spin_orbit_eV": 6.02}, "ground_state": {"method": "r²SCAN+rVV10", "program": "dft", "energy_above_hull_meV_per_atom": 26, "band_gap_eV": 5.27, "magnetic_order": "none"}, "notes_on_the_results": {"notes": ["The gap with spin–orbit coupling is HSE06's, less the 0.07 eV that the coupling takes from the gap in r²SCAN on this structure.", "The remaining notes are on the crystal's structure and ground state.", "The crystal's relaxation began in space group Pm with 8 atoms in the primitive cell, and ended within 0.03 Å of the higher symmetry of space group Pm-3m.", "Another structure of this formula, one from Alexandria in space group Cmmm, lies 6 meV per atom below the crystal."], "on_the_method": {"known_error": "In our tests on 19 halides to which it gave over 6 eV, HSE06 was 2 eV narrower than the measured gap on average."}}, "run_times": {"this_property": ["HSE06 single point with band energies (8 atoms, 3×3×3 k-mesh, bands at 6 k-points): 11 s on 16 vCPUs (Intel Xeon).", "r²SCAN single point, 2 runs (8 atoms): 9 s (36 k-points) and 42 s (128 k-points) on 4 vCPUs (Intel Xeon).", "r²SCAN single point with band energies (8 atoms, 36 k-points, bands at 96 k-points): 13 s on 16 vCPUs (Intel Xeon).", "r²SCAN single point with band energies (8 atoms, 36 k-points, bands at 5 k-points): 16 s on 4 vCPUs (Intel Xeon).", "r²SCAN+SOC single point with band energies (8 atoms, 36 k-points, with a search for the band edges over many further k-points): 17 s on 16 vCPUs (Intel Xeon).", "Together these used 15 vCPU-minutes.", "Of these, the runs added for a study of the band edges with spin–orbit coupling (methods run: r²SCAN, r²SCAN+SOC) used 12 vCPU-minutes.", "A calculation may also rest on runs that weren't added for it."]}}